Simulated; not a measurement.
{"formula": "BaLaRuIn2", "space_group": "P4/mmm", "property": "Bader charges", "method": {"name": "r²SCAN, with Bader's analysis of the density", "program": "our DFT code", "known_error": "In our tests on over 100 crystals, our DFT code's and VASP's mean charges of an element differed by 0.01 e in the median, and by about 0.3 e at most, in perchlorates, where our DFT code's match a calculation with all the electrons."}, "notes": ["A Bader charge is not an oxidation state: in a salt it's usually smaller, and in an alloy it also counts how the atoms share the space.", "Our own script averages the atoms' charges, and gives any maximum of the density on a bond between two like atoms of a non-metal or metalloid to those atoms.", "Electrons between the atoms, as in an electride, count as an atom's unless the density has a maximum there."], "values": {"mean_charges_e": {"Ba": 1.01, "La": 1.13, "Ru": -1.09, "In": -0.53}, "mean_basin_volumes_Å3": {"Ba": 32.0, "La": 26.1, "Ru": 23.9, "In": 34.6}}, "structure": {"cell": {"a": 5.409, "c": 5.171}, "sites": [["Ba", "1a", 0, 0, 0], ["La", "1c", 0.5, 0.5, 0], ["Ru", "1d", 0.5, 0.5, 0.5], ["In", "2e", 0, 0.5, 0.5]], "relaxed_in": "r²SCAN", "starting_structure": "a calculated one from the Alexandria database"}, "ground_state": {"method": "r²SCAN", "program": "our DFT code", "energy_above_hull_meV_per_atom": 79, "magnetic_order": "none"}, "run_times": {"this_property": ["Our DFT code, r²SCAN single point with Bader charges (5 atoms, 588 k-points): 15 s on 4 vCPUs (AMD EPYC)."]}}